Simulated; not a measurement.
{"formula": "Y2W3Si4", "space_group": "P2_1/c", "property": "plasma frequency and Fermi velocity", "method": {"name": "r²SCAN", "program": "The DFT code and BoltzTraP2 26.3.1", "known_error": "In our tests on 28 metals, its plasma frequencies missed the measured ones by 13% in the median and were mostly too high, most of all in the magnets Fe and FeSn, at 1.7 and 2.6 times the measured."}, "notes": ["BoltzTraP2 interpolated the bands from 1469 irreducible k-points. The sums over the Fermi surface are at 300 K, without spin–orbit coupling. The plasma frequency is Drude's, unscreened. All electrons are taken to have one mean free path λ, which isn't calculated. Correlations that make electrons heavier are left out."], "values": {"plasma_frequency_eV": 1.95, "rms_fermi_velocity_1e5_m_per_s": 3.2, "resistivity_times_mean_free_path_1e-16_ohm_m2": 44.8, "lowest_plasma_frequency_eV": 1.58, "highest_plasma_frequency_eV": 2.17, "resistivity_times_mean_free_path_along_best_axis_1e-16_ohm_m2": 37.4, "resistivity_times_mean_free_path_along_worst_axis_1e-16_ohm_m2": 67.2}, "structure": {"cell": {"a": 6.811, "b": 6.901, "c": 6.746, "beta": 108.88}, "sites": [["Y", "4e", 0.3099, 0.17, 0.4382], ["W", "2a", 0, 0, 0], ["W", "4e", 0.2481, 0.6594, 0.2521], ["Si", "4e", 0.0051, 0.6316, 0.8736], ["Si", "4e", 0.4099, 0.5459, 0.6332]], "relaxed_in": "r²SCAN", "starting_structure": "a calculated one from the Alexandria database"}, "ground_state": {"method": "r²SCAN", "program": "dft", "energy_above_hull_meV_per_atom": 0, "magnetic_order": "none"}, "notes_on_the_results": {"notes": ["The plasma frequency is 2.17 eV along b, 2.06 at 8° from c and 1.58 at 8° from the normal to the bc plane, with a root mean square of 1.95. On their own k-mesh, these sums have 0.24 states per eV and atom at the Fermi level.", "The resistivity times λ is 37.4 × 10⁻¹⁶ Ω m² along b, 39.5 at 8° from c and 67.2 at 8° from the normal to the bc plane, with a harmonic mean of 44.8."]}, "run_times": {"this_property": ["r²SCAN single point with band energies, 8 runs (18 atoms, 150 k-points): from 14 s (bands at 75 k-points) to 34 s (bands at 320 k-points) on 16 vCPUs (AMD EPYC), summing to 3.5 min.", "BoltzTraP2, band interpolation and Boltzmann transport, 4 runs (18 atoms): from 2 s (6 bands, 75 irreducible k-points) to 11 s (6 bands, 1,469 irreducible k-points) on 4 vCPUs (AMD EPYC), summing to 18 s.", "Together these used 57 vCPU-minutes."]}}